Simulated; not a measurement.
{"material": "4 layers of BN, stacked as Ab Ca Ab Ba", "series": ["4 layers of BN: the stacking changes"], "method": "Plane-wave PAW DFT in VASP, with static nuclei and a dipole correction, for a free-standing stack. It's relaxed in r²SCAN+rVV10 at 550 eV and 15×15 k-points, and again in each of rev-vdW-DF2, optB86b-vdW and LDA, on that method's own lattice. The lattice is the lone layer's. HSE06-D3(BJ) gives single points on the r²SCAN+rVV10 structures, at 450 eV and 12×12 k-points. Levels are generalised Kohn–Sham ones, on the mesh and the lines of symmetry, or for HSE06 on its mesh and at the main method's edges and valleys. Spin–orbit coupling is left out unless it's named, and starts with spin were tried in r²SCAN+rVV10. Each layer's type of structure is assumed, and it may never have been made in that form. The stacking is chosen, and keeps its threefold symmetry. It needn't be the lowest. The FFT grids are set by hand, so that compared runs share them, and VASP warns wherever one is under its accurate size.", "definitions": "A stacking's letters are its planes' sites from the bottom, with capitals for the anions and a space between layers. Two layers are parallel if the sites run the same way from the first plane of each to its second. The binding energy is against the layers alone on the same lattice, per area of one interface, and a spacing is between the facing planes of atoms. The potential's step is the electrostatic potential in the vacuum above less that below, and so is positive where the dipole points up. An electron's vacuum level is that much higher below than above. The polarisation is the dipole per area, which is ε₀ times the step. The moved electrons are those that cross the middle of a gap as the layers are put together.", "known_errors": ["Against measurements, r²SCAN+rVV10's mean absolute error, as a share of their mean, is 16% for the steps of BN's and four dichalcogenides' parallel stacks of 2 to 6 layers (chiefly Wang et al., arXiv:2108.07659, and Cao et al., arXiv:2407.20303; 14 values, mostly too low; 18% in changes between like cases, with 13 of 16 the right way; mark met); 0.3% for hexagonal layers' lattice constants, against their bulk crystals' (11 values, mostly too high; 2.2% in changes between like cases, with 53 of 53 the right way; mark met); 1.6% for the distances between layers' middles, against their bulk crystals' (13 values, mostly too high; 3.4% in changes between like cases, with 67 of 67 the right way; mark met). The marks are our own, and were set beforehand.", "r²SCAN+rVV10's steps are 10% off measured ones in bilayers and 20% in thicker stacks, for BN and dichalcogenides. It puts MoS₂'s above those of WS₂, MoSe₂ and WSe₂, where the one study of all four puts it lowest.", "The LDA has no long-range dispersion. Its binding energies in an early sample of bilayers differ from r²SCAN+rVV10's by 34% (144 cases, mostly below, and 50% at worst).", "Band edges and gaps weren't checked against measurements. These methods' gaps, HSE06's included, are usually under a free layer's quasiparticle gap."], "layers": [{"layer": "BN", "structure": "a flat honeycomb", "r²SCAN+rVV10": {"own_lattice_constant_A": 2.498, "strain_percent": 0.0, "size_of_its_own_step_V": 0.0}}], "each_layer_against_the_one_below": ["parallel", "parallel", "antiparallel"], "lattice_constant_A": {"r²SCAN+rVV10": 2.498, "rev-vdW-DF2": 2.509, "optB86b-vdW": 2.51, "LDA": 2.489}, "binding_energy_meV_per_A2": {"r²SCAN+rVV10": 21.18, "LDA": 10.2}, "spacings_from_the_bottom_A": {"r²SCAN+rVV10": [3.275, 3.265, 3.289], "rev-vdW-DF2": [3.27, 3.26, 3.289], "optB86b-vdW": [3.256, 3.248, 3.275], "LDA": [3.224, 3.23, 3.253]}, "potential's_step_mV": {"r²SCAN+rVV10": 4.0, "rev-vdW-DF2": 4.7, "optB86b-vdW": 4.5, "LDA": -1.2, "HSE06-D3(BJ)": 3.9}, "methods_agree_on_its_sign": "too small to tell in some", "polarisation_pC_per_m": {"r²SCAN+rVV10": 0.035, "rev-vdW-DF2": 0.042, "optB86b-vdW": 0.04, "LDA": -0.011, "HSE06-D3(BJ)": 0.035}, "rise_of_the_mean_potential_at_the_atoms_from_each_layer_to_the_next_mV": {"r²SCAN+rVV10": [-90.6, 119.0, -22.0], "rev-vdW-DF2": [-103.0, 134.0, -24.1], "rev-vdW-DF2 with spin–orbit coupling": [-103.0, 134.0, -24.1], "optB86b-vdW": [-112.6, 138.4, -19.0], "LDA": [-126.4, 140.1, -12.7], "HSE06": [-87.3, 112.3, -18.9]}, "electrons_moved_up_across_each_gap_1e12_per_cm2": {"r²SCAN+rVV10": [2.99, -3.25, 0.17]}, "gap_eV": {"r²SCAN+rVV10": 4.857, "rev-vdW-DF2": 4.225, "rev-vdW-DF2 with spin–orbit coupling": 4.225, "optB86b-vdW": 4.235, "LDA": 4.092, "HSE06": 5.589}, "valence_and_conduction_edges_against_the_vacuum_above_eV": {"r²SCAN+rVV10": [-6.014, -1.156], "rev-vdW-DF2": [-5.947, -1.722], "rev-vdW-DF2 with spin–orbit coupling": [-5.947, -1.722], "optB86b-vdW": [-5.911, -1.676], "LDA": [-6.035, -1.942], "HSE06": [-6.55, -0.961]}, "their_places": {"r²SCAN+rVV10": ["0.95 of the way from Γ to K, with 13%, 77%, 8% and 2% on the layers from the bottom", "M, with 6%, 22%, 46% and 27% on the layers from the bottom"], "rev-vdW-DF2 with spin–orbit coupling": ["0.98 of the way from Γ to K, with 5%, 93%, 2% and 0% on the layers from the bottom", "M, with 5%, 20%, 46% and 29% on the layers from the bottom"], "HSE06": ["0.95 of the way from Γ to K, with 15%, 74%, 9% and 2% on the layers from the bottom", "M, with 6%, 22%, 44% and 28% on the layers from the bottom"]}, "r²SCAN+rVV10_structure": {"cell_A": [[2.1632, -1.2489, 0.0], [2.1632, 1.2489, 0.0], [0.0, 0.0, 24.0]], "fractional_positions": {"N": "0.0000 0.0000 0.2953; 0.6667 0.6667 0.4318; 0.0000 0.0000 0.5679; 0.3333 0.3333 0.7050", "B": "0.3333 0.3333 0.2954; 0.0000 0.0000 0.4318; 0.3333 0.3333 0.5679; 0.0000 0.0000 0.7049"}}, "run_times": ["r²SCAN+rVV10 relaxation in VASP, 3 runs (2 atoms): 38 to 69 s each on 8 vCPUs (AMD EPYC).", "r²SCAN+rVV10 relaxation in VASP (8 atoms): 639 s on 16 vCPUs (AMD EPYC).", "r²SCAN+rVV10 single point and bands in VASP (8 atoms): 75 s on 32 vCPUs (AMD EPYC).", "rev-vdW-DF2 relaxation in VASP, 3 runs (2 to 8 atoms): 31 to 389 s each on 8 vCPUs (AMD EPYC).", "rev-vdW-DF2 single point and bands in VASP (8 atoms): 145 s on 16 vCPUs (AMD EPYC).", "rev-vdW-DF2 single point and bands with spin–orbit coupling in VASP (8 atoms): 294 s on 32 vCPUs (Intel Xeon).", "optB86b-vdW relaxation in VASP, 3 runs (2 to 8 atoms): 43 to 265 s each on 8 vCPUs (AMD EPYC, Intel Xeon).", "optB86b-vdW single point and bands in VASP (8 atoms): 127 s on 16 vCPUs (AMD EPYC).", "LDA relaxation in VASP, 3 runs (2 to 8 atoms): 16 to 154 s each on 8 vCPUs (AMD EPYC).", "LDA single point and bands in VASP (8 atoms): 78 s on 16 vCPUs (AMD EPYC).", "r²SCAN+rVV10 single points with spin in VASP (8 atoms): 671 s on 16 vCPUs (AMD EPYC).", "r²SCAN+rVV10 single points of the layers, together and alone, in VASP (8 atoms): 297 s on 16 vCPUs (AMD EPYC).", "HSE06-D3(BJ) single point in VASP (8 atoms): 201 s on 32 vCPUs (Intel Xeon)."]}